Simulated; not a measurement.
{"material": "Pm-3m FeRh(110) on Pm-3m LaZn(110)", "family": "joints between two conductors", "design": {"substrate": "LaZn", "film": "FeRh", "fit": 1}, "method": "One abrupt interface between two stoichiometric slabs in vacuum, at 0 K, with the film strained to the substrate. Indices are on the axes of each space group's standard setting. Each crystal was relaxed beforehand in r²SCAN+rVV10 in VASP. The learned potential PET-MAD ranked its faces and endings, and with D3 chose the arrangement, and but for magnetic metals and some other magnets set the film's thinning and inner displacements and each slab's far face, which DFT holds as they are. r²SCAN+rVV10 in our DFT code (PAW, 480 eV, dipole correction) relaxed up to 6 Å on each side of the interface, and the same atoms of each slab alone, for up to three pairs of endings. The values are those of the pair with the highest work of separation less the cost of its two cuts, which is the potential's less what the bare slabs gain in DFT.", "check_against_measurements": {"summary": "The works were compared with published values for 30 pairs. The 6 pairs of solid elements, whose values rest on estimated surface energies, were 0.27 J/m² off (root mean square), but the 24 of a metal on a carbide, nitride or boride, mostly measured as liquid drops and then raised by 28% (the median by which the solid metals' calculated surface energies exceed their liquids' measured surface tensions), were 1.3 J/m² too high on average, and their differences hardly beat predicting none (1.15 against 1.26 J/m²). The work functions of 41 faces, nearly all of elements, were 0.31 eV off, and 0.11 eV too low on average. Works between other compounds, and the distance, are unchecked. About a fifth of the library was added after this comparison: most of its magnets, ordered alloys and semimetals, every crystal of over 24 atoms, and those with Pr, Nd or a noble gas.", "properties": {"work of separation": {"bar": "missed, with an error in a change of 1.18 J/m², against a bar of 0.45 and 1.44 for predicting no change", "least_change_taken_as_resolved": "1.45 J/m²"}, "contact potential": {"bar": "missed, with an error in a change of 0.41 eV, against a bar of 0.30 and 0.82 for predicting no change", "least_change_taken_as_resolved": "0.45 eV"}}}, "warnings": ["r²SCAN often makes a magnetic metal's moments too large, as it may FeRh's.", "Nothing tests how far the two crystals would react in time, or whether this interface could be grown. Other faces, endings or oxygen contents can give very different values."], "substrate": {"formula": "LaZn", "space_group": "Pm-3m", "lattice_lengths_A": [3.736, 3.736, 3.736], "face": "(110)", "cells_in_the_ending": 1, "outer_planes_before_relaxing": "LaZn, LaZn at 2.6 Å", "on_the_relaxed_bare_face": "each element's outermost atom lies at a depth of 0.0 Å for La and 0.0 Å for Zn", "bare_work_function_eV": 3.22}, "film": {"formula": "FeRh", "space_group": "Pm-3m", "lattice_lengths_A": [2.984, 2.984, 2.984], "face": "(110)", "cells_in_the_ending": 1, "outer_planes_before_relaxing": "FeRh, FeRh at 2.1 Å", "on_the_relaxed_bare_face": "each element's outermost atom lies at a depth of 0.0 Å for Fe and 0.2 Å for Rh", "note": "The lattice lengths are the unstrained crystal's, and the bare levels the strained film's.", "bare_work_function_eV": 4.78}, "fit": "3 cells of FeRh(110) on 2 of LaZn(110), with [1-11] along [1-10], in 39.5 Å² and 56 atoms; the film is strained by +2.2% and +2.2% in the plane and −2.5% along its normal", "values": {"work_of_separation_J_per_m2": 3.03, "shortest_distance_across_A": 2.54, "contact_potential_eV": 1.55}, "standard_errors": {}, "definitions": {"work_of_separation_J_per_m2": "The energy to part the interface into two relaxed slabs, with the film still strained.", "shortest_distance_across_A": "The shortest distance between an atom of the substrate and one of the film.", "contact_potential_eV": "The film's work function less the substrate's, on the bare faces that join."}, "search": ["the learned potential PET-MAD, with D3's dispersion, relaxed 32 placings, and has a work of separation of 3.05 J/m² for this one", "LaZn ends, before relaxing and in one cell of its face, in LaZn, LaZn at 2.6 Å", "FeRh ends, before relaxing and in one cell of its face, in FeRh, FeRh at 2.1 Å", "the potential has no spin, and was given V in place of Fe", "in the search, magnetic FeRh kept its bulk's structure throughout"], "other_endings": [], "bonding": "shortest distance across 2.54 Å (Rh–Zn, the film's atom first); contacts within 1.17 times their covalent radii and 0.7 Å of both atoms' shortest: Rh–Zn 5.1 per nm² at 2.54–2.55 Å, Rh–La 5.1 per nm² at 2.56–3.21 Å, Fe–Zn 10.1 per nm² at 2.70–2.81 Å, Fe–La 5.1 per nm² at 2.89–2.99 Å", "magnetism": ["bulk FeRh is ferromagnetic, with 3.4 µB on Fe and 1.1 µB on Rh and 4.4 µB for each formula unit, which came lowest from 4 collinear starts in VASP's r²SCAN before it was relaxed, by 55 meV for each magnetic atom; longer and non-collinear orders weren't tried, and the real crystal's may differ", "in our DFT code's spheres, which differ from VASP's, its magnetic atoms nearest the interface have 3.2 to 3.4 µB on Fe, against 3.5 µB on Fe at the bare face; inside the slab they have 3.4 µB on Fe", "with spins started as in the bulk, the joined cell has 77.5 µB, and its parts 78.7"], "moments_of_the_structures_atoms_bohr_magnetons": [0.02, 0.01, 0.01, 0.0, 0.02, 0.02, -0.01, 0.03, -0.17, -0.03, 0.02, 0.01, 0.02, 0.0, 0.05, 0.02, 0.04, 0.03, -0.05, -0.03, 3.46, 1.03, 3.46, 1.08, 3.44, 1.09, 3.45, 1.09, 3.43, 1.05, 3.22, 0.81, 3.46, 1.03, 3.46, 1.08, 3.44, 1.09, 3.43, 1.1, 3.42, 1.05, 3.35, 0.67, 3.46, 1.03, 3.46, 1.08, 3.44, 1.08, 3.45, 1.09, 3.42, 1.06, 3.26, 0.82], "structure": {"cell_A": [[0.0, 5.284, 0.0], [-7.473, 0.0, 0.0], [0.0, 0.0, 38.4]], "symbols": "La Zn La Zn La Zn La Zn La Zn La Zn La Zn La Zn La Zn La Zn Fe Rh Fe Rh Fe Rh Fe Rh Fe Rh Fe Rh Fe Rh Fe Rh Fe Rh Fe Rh Fe Rh Fe Rh Fe Rh Fe Rh Fe Rh Fe Rh Fe Rh Fe Rh", "substrate_atoms": 20, "positions_from_the_learned_potential_A": [[-3.74, 5.27, 7.57], [-1.86, 2.63, 7.71], [-3.73, 2.64, 10.26], [-1.86, 0.0, 10.08], [-3.74, 0.0, 12.81], [-1.87, 2.64, 12.81], [-3.69, 2.63, 15.5], [-1.92, 0.01, 15.31], [-3.89, 5.25, 18.01], [-1.83, 2.72, 18.28], [-0.0, 5.27, 7.57], [-5.6, 2.63, 7.71], [-7.47, 2.64, 10.26], [-5.6, 0.0, 10.08], [0.0, 0.0, 12.81], [-5.6, 2.64, 12.81], [-7.41, 2.66, 15.41], [-5.59, 0.01, 15.33], [-0.22, 0.01, 17.93], [-5.83, 2.52, 18.25], [-3.71, 2.5, 30.83], [-6.2, 1.62, 30.83], [-4.96, 0.74, 28.77], [-4.96, 3.38, 28.77], [-3.71, 2.5, 26.71], [-6.2, 1.62, 26.71], [-4.96, 0.74, 24.65], [-4.96, 3.38, 24.65], [-3.71, 2.5, 22.59], [-6.2, 1.62, 22.59], [-4.96, 0.74, 20.53], [-4.96, 3.38, 20.53], [-6.2, 4.26, 30.83], [-1.22, 3.38, 30.83], [-7.45, 2.5, 28.77], [-7.45, 5.14, 28.77], [-6.2, 4.26, 26.71], [-1.22, 3.38, 26.71], [-7.45, 2.5, 24.65], [-7.45, 5.14, 24.65], [-6.2, 4.26, 22.59], [-1.22, 3.38, 22.59], [-7.45, 2.5, 20.53], [-7.45, 5.14, 20.53], [-1.22, 0.74, 30.83], [-3.71, 5.14, 30.83], [-2.47, 4.26, 28.77], [-2.47, 1.62, 28.77], [-1.22, 0.74, 26.71], [-3.71, 5.14, 26.71], [-2.47, 4.26, 24.65], [-2.47, 1.62, 24.65], [-1.22, 0.74, 22.59], [-3.71, 5.14, 22.59], [-2.47, 4.26, 20.53], [-2.47, 1.62, 20.53]], "relaxed_positions_A": [[-3.74, 5.27, 7.57], [-1.86, 2.63, 7.71], [-3.73, 2.64, 10.26], [-1.86, 0.0, 10.08], [-3.74, 0.0, 12.81], [-1.87, 2.64, 12.81], [-3.72, 2.64, 15.51], [-1.84, 0.02, 15.33], [-3.74, 5.25, 18.06], [-1.79, 2.66, 18.32], [-0.0, 5.27, 7.57], [-5.6, 2.63, 7.71], [-7.47, 2.64, 10.26], [-5.6, 0.0, 10.08], [0.0, 0.0, 12.81], [-5.6, 2.64, 12.81], [-7.44, 2.63, 15.56], [-5.61, -0.01, 15.35], [-0.04, -0.01, 18.12], [-5.67, 2.57, 18.31], [-3.63, 2.55, 30.85], [-6.12, 1.67, 30.85], [-4.88, 0.79, 28.79], [-4.88, 3.43, 28.79], [-3.63, 2.55, 26.73], [-6.12, 1.67, 26.73], [-4.88, 0.78, 24.65], [-4.87, 3.42, 24.67], [-3.64, 2.55, 22.54], [-6.15, 1.69, 22.62], [-4.97, 0.94, 20.49], [-4.87, 3.54, 20.53], [-6.12, 4.31, 30.85], [-1.14, 3.43, 30.85], [-7.37, 2.55, 28.79], [-7.37, 5.19, 28.79], [-6.12, 4.31, 26.73], [-1.14, 3.43, 26.73], [-7.37, 2.55, 24.66], [-7.37, 5.19, 24.67], [-6.09, 4.29, 22.61], [-1.14, 3.41, 22.61], [-7.39, 2.57, 20.39], [-7.36, 5.19, 20.68], [-1.14, 0.79, 30.85], [-3.63, 5.19, 30.85], [-2.39, 4.31, 28.79], [-2.39, 1.67, 28.79], [-1.14, 0.79, 26.73], [-3.63, 5.19, 26.73], [-2.4, 4.31, 24.65], [-2.4, 1.67, 24.67], [-1.18, 0.8, 22.62], [-3.63, 5.19, 22.59], [-2.34, 4.21, 20.48], [-2.38, 1.57, 20.54]], "largest_force_eV_per_A": 0.068}, "notes_on_the_results": {"warnings": ["Real FeRh is ferromagnetic only above about 370 K, and an antiferromagnet below that (Barton et al., Sci. Rep. 7, 44397)."]}, "run_times": ["structure search with the learned potential PET-MAD and D3 (56 atoms): 99 s on 16 vCPUs (AMD EPYC).", "r²SCAN+rVV10 relaxation of a slab in our DFT code, 3 runs (20 to 56 atoms): 46 to 1,454 s each on 16 vCPUs (AMD EPYC).", "r²SCAN+rVV10 single point of a slab in our DFT code, 3 runs (20 to 56 atoms): 28 to 347 s each on 16 vCPUs (AMD EPYC)."]}